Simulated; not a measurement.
{"material": "amorphous Ti₉₂Hf₈ oxide", "family": "optical oxide films and glasses", "design": {"base": "Ti", "second": "Hf", "second_percent": 8, "third": null, "third_percent": 0, "fourth": null, "fourth_percent": 0}, "nominal_atomic_percent": {"Hf": 2.67, "O": 66.67, "Ti": 30.67}, "method": "One cell of this glass, which learned potentials quenched from the melt and DFT then relaxed. One cell's values scatter about the glass's. Springs kept the hot anions from pairing. So fast a quench leaves more disorder than a real glass has, and the composition may really crystallise or unmix. VASP then calculated the cells in r²SCAN+rVV10 at one k-point, without spin. A cell counts as relaxed if no force is over 0.15 eV/Å. A learned potential proposes how the ions follow a strain or a field, and directions in which it slides are pinned. That can leave one cell's modulus a fifth too high. The moduli are Voigt's averages, an upper bound. Neighbours are counted within 1.32 times the cation's usual distance to its three nearest anions, and their means are over the cations. The mean bond length averages each kind of bond's median. The formation energy is from the elements' crystals and molecules, whose runs had their own cutoff and k-meshes, with no correction. The electrons' responses are plain r²SCAN's. The spectrum is of independent electrons on a finer mesh, with the empty bands raised by HSE06's shift. Tauc's line is fitted where α is 30,000 to 200,000 per cm, and no gap is given where it ends well below the cells' lowest transitions. The index is at 633 nm, from ε∞ in a finite field, with that spectrum's dispersion.", "check_against_measurements": {"summary": "Against measurements on dense films and bulk glasses of oxides and oxynitrides, this method's mean error, and its root-mean-square error in a change, were: density 1% low and 5% (45 cases); Young's modulus 18% low and 21% (29 cases); index 1% high and 3% (34 cases); dielectric constant κ 3% low and 37% (76 cases); Tauc gap 13% low and 23% (31 cases, and 1 with no value). Over amorphous materials of all sorts, they were 1% high and 2% for 50 bond lengths, and 1% high and 13% for 53 coordination numbers. No formation energy or thermal conductivity was compared.", "properties": {"density": {"bar": "met", "least_change_taken_as_resolved": "12%"}, "Young's modulus": {"bar": "missed, with an error in a change of 21% (23% among films), against a bar of 11% and 64% for predicting no change", "least_change_taken_as_resolved": "26%"}, "refractive index": {"bar": "missed, with an error in a change of 4.1% among films, against a bar of 3.5% and 19% for predicting no change", "least_change_taken_as_resolved": "7%"}, "dielectric constant κ": {"bar": "missed, with an error in a change of 37% (45% among films), against a bar of 15% and 90% for predicting no change", "least_change_taken_as_resolved": "57%"}, "Tauc gap": {"bar": "missed, with an error in a change of 23%, against a bar of 9% and 39% for predicting no change", "least_change_taken_as_resolved": "26%"}, "mean bond length": {"bar": "missed, with an error in a change of 2.7% among films, against a bar of 2% and 22% for predicting no change", "least_change_taken_as_resolved": "4%"}, "mean coordination number": {"bar": "missed, with an error in a change of 13% (15% among films), against a bar of 10% and 69% for predicting no change", "least_change_taken_as_resolved": "17%"}}}, "atoms_in_the_cell": {"Hf": 2, "O": 66, "Ti": 31}, "density_g_per_cm3": 4.265, "youngs_modulus_gpa": 111.244, "mean_coordination": 5.788, "mean_bond_length_angstrom": 1.961, "formation_energy_ev_per_atom": -3.309, "bulk_modulus_gpa": 111.834, "shear_modulus_gpa": 41.689, "failures": [], "structure_from_the_learned_potential": {"cubic_cell_side_angstrom": 10.415, "positions_angstrom": {"Hf": [[3.545, 9.312, 3.258], [6.987, 1.762, 0.816]], "O": [[5.724, 2.124, 2.534], [2.223, 7.247, 7.171], [7.272, 1.998, 4.639], [7.237, 5.368, 5.745], [8.775, 6.828, 7.172], [3.721, 7.671, 1.771], [2.013, 10.232, 4.316], [0.311, 3.078, 3.099], [7.523, 10.034, 4.654], [2.764, 2.36, 9.371], [4.963, 3.636, 4.461], [5.058, 5.856, 3.136], [10.0, 0.095, 4.705], [10.265, 0.96, 0.016], [0.441, 0.595, 2.366], [0.517, 5.467, 6.283], [5.883, 10.374, 7.35], [7.116, 7.234, 2.34], [4.653, 0.335, 4.613], [9.444, 8.872, 2.512], [3.687, 5.38, 6.35], [0.135, 7.539, 0.328], [5.695, 7.187, 5.49], [5.9, 9.024, 0.101], [8.74, 2.629, 1.639], [6.505, 5.377, 8.292], [1.913, 3.728, 6.848], [1.561, 8.598, 2.391], [2.78, 4.867, 9.203], [0.254, 7.722, 4.939], [3.748, 4.286, 1.804], [7.361, 0.197, 2.121], [8.101, 2.907, 6.735], [7.357, 8.257, 8.315], [2.047, 5.128, 3.984], [6.44, 3.85, 0.809], [1.944, 5.855, 1.251], [10.312, 2.307, 5.448], [9.568, 4.807, 4.5], [1.459, 0.302, 7.859], [9.108, 9.425, 9.861], [3.298, 7.459, 4.314], [3.419, 1.76, 6.781], [3.637, 0.008, 1.665], [8.882, 0.326, 7.24], [2.825, 7.611, 9.49], [5.643, 9.073, 3.03], [2.306, 2.647, 4.636], [0.329, 5.973, 8.817], [3.792, 9.996, 8.951], [10.413, 2.247, 8.306], [3.356, 9.16, 6.532], [5.152, 1.462, 10.394], [5.64, 6.314, 0.296], [2.233, 2.192, 1.188], [7.172, 4.48, 3.41], [5.409, 3.284, 6.814], [0.603, 3.886, 0.306], [8.13, 7.439, 4.491], [7.783, 1.676, 9.394], [5.047, 7.592, 7.791], [1.59, 9.57, 10.389], [9.39, 5.406, 1.861], [8.378, 6.585, 10.125], [0.264, 8.718, 8.121], [8.687, 4.282, 9.612]], "Ti": [[2.041, 7.685, 0.649], [8.979, 4.031, 2.834], [3.827, 7.194, 6.058], [6.682, 3.56, 5.614], [0.477, 9.084, 3.837], [3.126, 5.925, 2.82], [0.391, 2.181, 1.317], [3.54, 0.818, 0.062], [0.875, 4.08, 5.028], [9.5, 6.44, 5.53], [0.99, 1.456, 4.133], [3.806, 3.53, 5.886], [5.454, 3.965, 2.475], [1.877, 2.127, 7.879], [8.723, 1.089, 5.619], [2.471, 3.983, 0.334], [6.264, 0.661, 3.643], [1.8, 5.554, 7.786], [9.226, 7.774, 8.889], [7.749, 8.837, 3.176], [6.971, 5.306, 10.021], [10.095, 0.166, 8.593], [0.009, 9.652, 0.926], [8.705, 2.87, 8.47], [5.658, 9.078, 8.676], [5.579, 7.783, 1.347], [10.045, 5.592, 0.132], [6.656, 6.286, 4.086], [2.262, 8.892, 8.244], [6.743, 6.784, 7.164], [4.365, 0.234, 6.455]]}}, "structure_relaxed_by_dft": {"cubic_cell_side_angstrom": 10.409, "positions_angstrom": {"Hf": [[3.557, 9.327, 3.256], [6.991, 1.759, 0.8]], "O": [[5.737, 2.1, 2.518], [2.24, 7.227, 7.161], [7.323, 1.992, 4.59], [7.155, 5.353, 5.753], [8.74, 6.831, 7.129], [3.747, 7.673, 1.766], [2.024, 10.242, 4.317], [0.291, 3.067, 3.124], [7.523, 10.007, 4.64], [2.742, 2.361, 9.351], [4.96, 3.561, 4.438], [5.044, 5.82, 3.174], [9.995, 0.118, 4.675], [10.275, 0.96, 0.014], [0.467, 0.595, 2.359], [0.498, 5.46, 6.297], [5.858, 10.382, 7.339], [7.079, 7.231, 2.337], [4.658, 0.325, 4.573], [9.455, 8.881, 2.521], [3.764, 5.378, 6.25], [0.154, 7.517, 0.403], [5.723, 7.256, 5.477], [5.923, 9.07, 0.081], [8.746, 2.605, 1.639], [6.514, 5.349, 8.304], [1.939, 3.753, 6.849], [1.585, 8.603, 2.405], [2.738, 4.871, 9.2], [0.295, 7.727, 4.949], [3.755, 4.287, 1.789], [7.388, 0.196, 2.09], [8.095, 2.891, 6.718], [7.337, 8.252, 8.294], [2.043, 5.12, 3.991], [6.449, 3.849, 0.833], [1.947, 5.87, 1.293], [10.336, 2.312, 5.486], [9.561, 4.817, 4.498], [1.432, 0.304, 7.87], [9.119, 9.396, 9.865], [3.305, 7.469, 4.292], [3.385, 1.734, 6.766], [3.613, 0.011, 1.648], [8.9, 0.299, 7.221], [2.786, 7.582, 9.482], [5.66, 9.102, 2.994], [2.312, 2.651, 4.639], [0.26, 5.994, 8.819], [3.778, 9.966, 8.979], [10.386, 2.274, 8.306], [3.352, 9.17, 6.532], [5.147, 1.481, 10.377], [5.645, 6.332, 0.282], [2.219, 2.205, 1.183], [7.155, 4.455, 3.447], [5.402, 3.217, 6.795], [0.604, 3.917, 0.354], [8.152, 7.398, 4.451], [7.822, 1.643, 9.38], [5.028, 7.576, 7.79], [1.582, 9.552, 10.382], [9.298, 5.377, 1.87], [8.377, 6.607, 10.124], [0.275, 8.681, 8.138], [8.681, 4.282, 9.65]], "Ti": [[2.065, 7.699, 0.677], [8.941, 3.997, 2.868], [3.838, 7.182, 6.047], [6.686, 3.531, 5.593], [0.498, 9.093, 3.84], [3.127, 5.935, 2.84], [0.362, 2.181, 1.325], [3.532, 0.827, 0.048], [0.881, 4.075, 5.034], [9.517, 6.458, 5.504], [0.991, 1.458, 4.133], [3.81, 3.504, 5.87], [5.439, 3.938, 2.487], [1.847, 2.138, 7.859], [8.737, 1.114, 5.621], [2.47, 3.966, 0.343], [6.287, 0.637, 3.606], [1.74, 5.577, 7.814], [9.203, 7.736, 8.837], [7.749, 8.821, 3.162], [6.978, 5.301, 10.034], [10.07, 0.171, 8.606], [0.009, 9.638, 0.924], [8.686, 2.901, 8.48], [5.647, 9.086, 8.649], [5.585, 7.815, 1.307], [10.051, 5.645, 0.206], [6.64, 6.282, 4.095], [2.252, 8.888, 8.245], [6.707, 6.768, 7.172], [4.354, 0.244, 6.405]]}}, "run_times": ["melt and quench on the learned potential PET-MAD-S 1.6 (with VASP's single points, to correct its pressure), 6 runs (99 to 102 atoms): 7,616 to 8,201 s each on 4 vCPUs (AMD EPYC).", "r²SCAN+rVV10 relaxation in VASP, 6 runs (99 to 102 atoms): 406 to 2,231 s each on 16 vCPUs (AMD EPYC).", "r²SCAN response to a field in VASP, 4 runs (99 to 102 atoms): 1,002 to 2,560 s each on 16 vCPUs (AMD EPYC, Intel Xeon).", "r²SCAN+rVV10 force constants in VASP, 4 runs (99 to 102 atoms): 682 to 906 s each on 16 vCPUs (AMD EPYC, Intel Xeon).", "r²SCAN+rVV10 elastic constants in VASP, 6 runs (99 to 102 atoms): 936 to 3,111 s each on 16 vCPUs (AMD EPYC, Intel Xeon).", "HSE06 levels in VASP, 4 runs (99 to 102 atoms): 179 to 318 s each on 16 vCPUs (AMD EPYC, Intel Xeon).", "r²SCAN optical spectrum in VASP, 4 runs (99 to 102 atoms): 873 to 1,108 s each on 16 vCPUs (AMD EPYC)."]}